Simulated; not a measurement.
{"formula": "TaSiAs", "space_group": "P4/nmm", "property": "orbital make-up of the electronic states", "method": {"name": "r²SCAN, with Löwdin's projections of the states", "program": "our DFT code", "known_error": "In our tests on 61 crystals, our DFT code and VASP agreed within 0.05 eV on a centre and 1 point on a share nine times in ten, but another choice of orbitals often changes a share by 10 to 60% of itself, and typically moves a centre by 0.1 eV, or by 0.3 for an early metal's d and 0.7 for a metal's p."}, "notes": ["Our DFT code projects the states on free atoms' orbitals, made orthogonal by Löwdin's method, and our own script averages over energy, so counts and shares are approximate.", "A shell's centre is the mean energy of the middle 80% of its filled states, over all its element's atoms, and its marks are the means around their 10% and 90% points. Its count includes its share of the bonds, so a formally empty shell has one too.", "Energies are from the Fermi level, and states are counted down to −17 eV. A shell may have gaps between its marks, so its centre is a mean and needn't be a level. Weight in a distant band can pull a mark far out, and the centre too.", "Densities of states are of both spins, and are converged to about 5%, except beside narrow peaks and in dips. Those at the Fermi level are averaged over about 0.1 eV, so beside a steep edge they take in its tail.", "The rest of the states lies in shells that aren't named, such as most elements' outer s, or in no orbital, as between the atoms. Most metals' empty p shells aren't projected on, so their neighbours' counts and shares take in part of that weight.", "These states are calculated without spin–orbit coupling, which would split Ta 5d."], "values": {"filled_shells": {"Ta 5d": {"electrons_per_atom": 4.2, "centre_eV": -3.31, "lower_mark_eV": -8.4, "upper_mark_eV": -1.0}, "Si 3p": {"electrons_per_atom": 2.8, "centre_eV": -4.81, "lower_mark_eV": null, "upper_mark_eV": -2.0}, "As 4s": {"electrons_per_atom": 1.6, "centre_eV": -11.63, "lower_mark_eV": -13.5, "upper_mark_eV": -7.1}, "As 4p": {"electrons_per_atom": 3.5, "centre_eV": -3.98, "lower_mark_eV": -7.2, "upper_mark_eV": -1.8}}, "states_at_the_fermi_level_per_eV_per_atom": 0.24, "mean_states_per_eV_per_atom_in_ranges_from_the_fermi_level": {"−1.5 to 0 eV": 0.25, "−0.3 to 0 eV": 0.24, "0 to 0.3 eV": 0.23, "0 to 1.5 eV": 0.29}, "shares_at_the_fermi_level_percent": {"Ta 5d": 57, "As 4p": 22, "Si 3p": 9, "As 4s": 3, "the rest": 8}, "states_at_the_fermi_level_per_eV_per_atom_of_its_element": {"Ta 5d": 0.42, "Si 3p": 0.066, "As 4s": 0.025, "As 4p": 0.16}}, "structure": {"origin_choice": 2, "cell": {"a": 3.502, "c": 7.869}, "sites": [["Ta", "2c", 0.25, 0.25, 0.2545], ["Si", "2a", 0.75, 0.25, 0], ["As", "2c", 0.25, 0.25, 0.6127]], "relaxed_in": "r²SCAN", "starting_structure": "a measured one from the Crystallography Open Database"}, "ground_state": {"method": "r²SCAN", "program": "our DFT code", "energy_above_hull_meV_per_atom": 0, "magnetic_order": "none"}, "notes_on_the_results": {"notes": ["Part of Si 3p lies far down, among the s bands, which pull its lower mark down to −10.2 eV, so that isn't given as a value.", "Within 1.5 eV of the Fermi level the density of states, per eV and atom and averaged over about 0.1 eV, is highest (0.64) at the upper end of that range. Within 1.5 eV of the Fermi level it is lowest (0.19) at −0.45 eV."]}, "run_times": {"this_property": ["Our DFT code, r²SCAN single point with density of states (6 atoms, 500 k-points, 3,249-point k-mesh for the density of states): 25 s on 4 vCPUs (Intel Xeon)."]}}